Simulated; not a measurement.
{"formula": "CsRb3Hg4Br12", "space_group": "R32", "property": "relaxed structure and formation energy", "method": {"name": "r²SCAN+rVV10", "program": "dft"}, "notes": ["A learned potential took the relaxation's first steps, and DFT finished it. No distortion of lower symmetry was looked for, except any that an order of spins or orbitals brings, so the crystal may be unstable against one.", "The values with spin–orbit coupling rest on a further run, with no atom moved. All the others leave it out.", "The hull is built from a list of measured and predicted phases of these elements, in the same method. Most of those were relaxed by a learned potential and then loosely by DFT, which in a few left the potential's cell as it was.", "A label such as Hg1 counts that element's sites, in the structure's order.", "The formation energy is relative to bcc Cs, bcc Rb, solid Hg and solid Br₂.", "Our list of phases has no other structure of this formula, so none was compared.", "The gap of a halide in r²SCAN+rVV10 is typically 25 to 35% too narrow, by our tests."], "structure": {"cell": {"a": 16.698, "c": 11.524}, "sites": [["Cs", "3a", 0, 0, 0], ["Rb", "9d", 0.5241, 0, 0], ["Hg", "3b", 0, 0, 0.5], ["Hg", "9e", 0.4724, 0, 0.5], ["Br", "9e", 0.625, 0, 0.5], ["Br", "9e", 0.8477, 0, 0.5], ["Br", "18f", 0.0069, 0.1825, 0.1798]], "relaxed_in": "r²SCAN+rVV10", "before_relaxation": {"source": "a calculated one from the Alexandria database", "space_group": "R32", "cell": {"a": 16.419, "c": 13.549}, "sites": [["Cs", "3a", 0, 0, 0], ["Rb", "9d", 0.5329, 0, 0], ["Hg", "3b", 0, 0, 0.5], ["Hg", "9e", 0.4594, 0, 0.5], ["Br", "9e", 0.617, 0, 0.5], ["Br", "9e", 0.8433, 0, 0.5], ["Br", "18f", 0.0274, 0.2005, 0.1602]]}}, "values": {"formation_energy_eV_per_atom": -1.022, "energy_above_hull_meV_per_atom": 142, "cohesive_energy_eV_per_atom": 2.22, "band_gap_eV": 2.74, "gap_is_direct": true, "least_direct_gap_eV": 2.74, "density_g_per_cm3": 3.85, "volume_Å3_per_atom": 46.37, "magnetic_order": "none", "formation_energy_with_spin_orbit_eV_per_atom": -1.021, "band_gap_with_spin_orbit_eV": 2.71, "least_direct_gap_with_spin_orbit_eV": 2.73, "dimensions_of_bonding": 3, "is_polar": false, "nearest_neighbours_Å": {"Hg–Br": 2.54, "Rb–Br": 3.34, "Cs–Br": 3.64}, "neighbours": {"Cs": "6 Br at 3.64 Å [distorted CsBr₆ trigonal prism]", "Rb": "6 Br (2 at 3.34, 2 at 3.36 and 2 at 3.39 Å)", "Hg1 and Hg2": "3 Br at 2.54 to 2.55 Å [HgBr₃ trigonal plane]", "Br1 and Br2": "1 Hg at 2.54 to 2.55 Å and 2 Rb at 3.36 to 3.39 Å", "Br3": "1 Hg at 2.55 Å, 1 Rb at 3.34 Å and 1 Cs at 3.64 Å"}, "lowest_mixture_of_other_formulas": [{"formula": "RbHgBr3", "space_group": "Pnma", "share_of_atoms": 0.75, "formation_energy_eV_per_atom": -1.157, "structure_is_by_analogy": true}, {"formula": "CsHgBr3", "space_group": "C2/c", "share_of_atoms": 0.25, "formation_energy_eV_per_atom": -1.186, "structure_is_from": "the Materials Project"}], "energy_above_that_mixture_meV_per_atom": 142}, "notes_on_the_results": {"notes": ["No moments survive from a start with parallel spins.", "The band gap is direct, at Γ. The valence bands are as high at the zone-boundary point k = (0.5, 0.5, 0), to within 0.01 eV. Here k is in the reciprocal axes of the conventional cell."], "on_the_method": {"known_error": "On compounds with a large volume per atom in our tests, it missed measured formation enthalpies by 0.06 eV per atom and volumes by 1.7% on average. Its competing phases and elements may have used any of our builds. Put on one zero, their energies agreed within 0.13 meV per atom in nine of ten, but about one magnetic run in fifty ended in another state."}}, "run_times": {"relaxation_and_ground_state": ["The learned potential PET-MAD, first guess at the structure, which DFT may not use (20 atoms): 14 s on 4 vCPUs (AMD EPYC).", "r²SCAN+rVV10 single point (20 atoms, 3×3×3 k-mesh, spin-polarised): 22 s on 16 vCPUs (Intel Xeon).", "r²SCAN+rVV10 single point (20 atoms, 2×2×2 k-mesh): 19 s on 4 vCPUs (Intel Xeon).", "r²SCAN+rVV10 relaxation, 3 runs (20 atoms): from 17 s (3×3×3 k-mesh, 2 steps) to 61 s (3×3×3 k-mesh, 10 steps) on 16 vCPUs (Intel Xeon), summing to 1.7 min.", "r²SCAN+rVV10 single point with band energies, 2 runs (20 atoms, 3×3×3 k-mesh): 17 s (bands at 10 k-points) and 22 s (bands at 14 k-points) on 16 vCPUs (Intel Xeon).", "r²SCAN+rVV10+SOC single point with band energies (20 atoms, 2×2×2 k-mesh, bands at 9 k-points): 32 s on 16 vCPUs (Intel Xeon).", "Together these used 55 vCPU-minutes."]}}